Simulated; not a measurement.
{"series": "Loss of OMe from MH(OMe)3 as a radical, in the gas", "what_changes": "the central atom, M", "about": "These values are gathered from the members' own records, and the series may have further members that aren't given here. A pair of members is compared in the methods that have both. The methods disagree on it if two put it in opposite orders, each by more than any stated margin, and it's otherwise too close to tell if one is within that margin. Signs are counted likewise. A percentage is null where the mean size is within the margin. Agreement between methods doesn't show that they're right.", "quantities": [{"quantity": "the reaction's enthalpy at 298 K, in kJ/mol", "methods_and_checks": [{"for": ["TiH(OMe)3", "ZrH(OMe)3", "HfH(OMe)3"], "about": "Single points, in Gaussian bases, on PBE0-D3(BJ) structures, with shared vibrational and spin–orbit terms. CCSD(T) is in a triple-zeta basis, with MP2's correction to quadruple zeta. A member may never have been made. The check that follows covers only the members that are marked as within it. On 30 measured transition metals' bond enthalpies (nearly all to F, Cl or methyl, and none of them to Zr or Hf), ωB97M-V is off by a mean of 18 kJ/mol (4.8%), and passes the marks that were set beforehand."}, {"for": ["SiH(OMe)3"], "about": "Single points, in Gaussian bases, on PBE0-D3(BJ) structures, with shared vibrational and spin–orbit terms. CCSD(T) is in a triple-zeta basis, with MP2's correction to quadruple zeta. A member may never have been made. The check that follows covers only the members that are marked as within it. On 36 measured main-group bond enthalpies (nearly all to H, halogens or alkyls, and none of them to Ga or In), ωB97M-V is off by a mean of 10 kJ/mol (3.1%), and passes the marks that were set beforehand."}], "members": [{"member": "TiH(OMe)3", "note": "ωB97M-V's reaction energy is 31 kJ/mol below CCSD(T)'s 451 (both electronic), so the main value is unsure.", "ωB97M-V": 403.5, "PBE0-D3(BJ)": 403.9, "r²SCAN-D4": 425.9, "ωB97M(2)": 426.0, "CCSD(T)": 434.3}, {"member": "ZrH(OMe)3", "ωB97M-V": 492.4, "PBE0-D3(BJ)": 476.8, "r²SCAN-D4": 474.2, "ωB97M(2)": 498.7, "CCSD(T)": 503.8}, {"member": "HfH(OMe)3", "ωB97M-V": 514.4, "PBE0-D3(BJ)": 496.1, "r²SCAN-D4": 494.5, "ωB97M(2)": 521.5, "CCSD(T)": 531.4}, {"member": "SiH(OMe)3", "ωB97M-V": 507.7, "PBE0-D3(BJ)": 475.9, "r²SCAN-D4": 471.5, "ωB97M(2)": 510.3, "CCSD(T)": 514.8}], "agreement": {"margin": 4.0, "all methods": {"on_each_member's_sign": {"agree": 4, "disagree": 0}, "on_each_pair's_order": {"agree": 5, "disagree": 0, "too_close_to_tell": 1}}, "PBE0-D3(BJ) against ωB97M-V": {"on_each_member's_sign": {"agree": 4, "disagree": 0}, "on_each_pair's_order": {"agree": 5, "disagree": 0, "too_close_to_tell": 1}, "mean_difference": -16.3, "mean_absolute_difference_as_percent_of_the_mean_size": 3.4, "mean_absolute_difference_in_changes_between_members_as_percent_of_their_mean_size": 28.5}, "r²SCAN-D4 against ωB97M-V": {"on_each_member's_sign": {"agree": 4, "disagree": 0}, "on_each_pair's_order": {"agree": 5, "disagree": 0, "too_close_to_tell": 1}, "mean_difference": -13.0, "mean_absolute_difference_as_percent_of_the_mean_size": 5.0, "mean_absolute_difference_in_changes_between_members_as_percent_of_their_mean_size": 51.0}, "ωB97M(2) against ωB97M-V": {"on_each_member's_sign": {"agree": 4, "disagree": 0}, "on_each_pair's_order": {"agree": 6, "disagree": 0}, "mean_difference": 9.63, "mean_absolute_difference_as_percent_of_the_mean_size": 2.0, "mean_absolute_difference_in_changes_between_members_as_percent_of_their_mean_size": 17.4}, "CCSD(T) against ωB97M-V": {"on_each_member's_sign": {"agree": 4, "disagree": 0}, "on_each_pair's_order": {"agree": 6, "disagree": 0}, "mean_difference": 16.6, "mean_absolute_difference_as_percent_of_the_mean_size": 3.5, "mean_absolute_difference_in_changes_between_members_as_percent_of_their_mean_size": 22.0}}}, {"quantity": "the length of the bond that breaks, in Å", "methods_and_checks": ["Relaxed in PBE0-D3(BJ), in the DFT code. On 33 measured gas-phase bond lengths, PBE0-D3(BJ) is off by a mean of 0.009 Å (0.5%), and passes the marks that were set beforehand."], "members": [{"member": "TiH(OMe)3", "PBE0-D3(BJ)": 1.771}, {"member": "ZrH(OMe)3", "PBE0-D3(BJ)": 1.913}, {"member": "HfH(OMe)3", "PBE0-D3(BJ)": 1.904}, {"member": "SiH(OMe)3", "PBE0-D3(BJ)": 1.636}]}]}